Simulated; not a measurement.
{"formula": "NaZr2(PO4)3", "space_group": "R-3c", "property": "dielectric response", "method": {"name": "r²SCAN perturbation theory, at 0 K", "program": "dft", "known_error": "In our tests against measurements, in r²SCAN, electronic permittivities under 5, in transition metals' compounds, were typically 10% off (4 crystals), and static ones under 20 were 4% off (85, mostly measured at room temperature)."}, "notes": ["The indices and the reflectance, at normal incidence, hold well below the gap and above the vibrations, and the polarisability is by Clausius and Mossotti's relation. A single permittivity is a mean over directions, and the single index and the reflectance follow from the mean electronic permittivity. The principal indices are listed lowest first, and the birefringence is their spread.", "Tensors have x along a and y in the plane of a and b, and a Born tensor is that of the atom at its site's listed position, with a row for each direction of the field. An element's sites are numbered in the structure's order.", "The listed frequencies are harmonic, at Γ and transverse, with each degenerate set given once. Stability away from Γ wasn't calculated.", "The remaining notes are on the crystal's structure and ground state.", "The gap in r²SCAN is typically 20 to 30% too narrow, by our tests."], "structure": {"cell": {"a": 8.857, "c": 22.667}, "sites": [["Na", "6b", 0, 0, 0], ["Zr", "12c", 0, 0, 0.1447], ["P", "18e", 0.2917, 0, 0.25], ["O", "36f", 0.0117, 0.1985, 0.1947], ["O", "36f", 0.0231, 0.1934, 0.9145]], "relaxed_in": "r²SCAN", "starting_structure": "a measured one from the Crystallography Open Database"}, "values": {"static_permittivity": 9.26, "electronic_permittivity": 2.84, "ionic_permittivity": 6.43, "refractive_index": 1.68, "principal_refractive_indices": [1.683, 1.686, 1.686], "birefringence": 0.003, "reflectance_below_the_gap": 0.065, "electronic_polarisability_Å3_per_formula_unit": 23.3, "static_permittivity_tensor": [[9.29, 0, 0], [0, 9.29, 0], [0, 0, 9.21]], "electronic_permittivity_tensor": [[2.84, 0, 0], [0, 2.84, 0], [0, 0, 2.83]], "born_charges_e": [{"site": "Na", "mean": 1.17, "tensor": [[1.08, 0.04, 0], [-0.04, 1.08, 0], [0, 0, 1.36]]}, {"site": "Zr", "mean": 5.53, "tensor": [[5.5, 0.04, 0], [-0.04, 5.5, 0], [0, 0, 5.58]]}, {"site": "P", "mean": 4.25, "tensor": [[4.67, 0, 0], [0, 4.12, -0.13], [0, -1.1, 3.95]]}, {"site": "O1", "mean": -2.04, "tensor": [[-1.49, 0.69, 0.67], [0.72, -2.27, -1.2], [0.57, -1.23, -2.36]]}, {"site": "O2", "mean": -2.12, "tensor": [[-1.46, 0.77, 0.34], [0.88, -3.2, -0.8], [0.53, -0.98, -1.7]]}], "infrared_active_frequencies_cm-1": [86, 90, 96, 126, 153, 155, 192, 198, 228, 230, 241, 289, 299, 312, 376, 415, 548, 555, 568, 631, 651, 1007, 1016, 1021, 1022, 1055, 1194], "permittivity_that_each_adds": [0.25, 0.07, 0.19, 0.0, 0.35, 0.4, 0.09, 0.37, 0.04, 0.02, 0.2, 0.27, 2.06, 0.99, 0.12, 0.0, 0.01, 0.0, 0.0, 0.07, 0.0, 0.46, 0.0, 0.23, 0.18, 0.01, 0.03], "other_optical_frequencies_cm-1": [73, 84, 111, 131, 132, 144, 145, 159, 187, 190, 191, 196, 228, 261, 264, 288, 292, 312, 320, 358, 408, 417, 422, 426, 432, 446, 553, 559, 571, 580, 586, 635, 665, 1013, 1016, 1022, 1035, 1045, 1051, 1054, 1076, 1210, 1210], "highest_polar_longitudinal_frequency_cm-1": 1239}, "ground_state": {"method": "r²SCAN", "program": "dft", "energy_above_hull_meV_per_atom": 0, "magnetic_order": "none"}, "notes_on_the_results": {"notes": ["Of the 6.43 that the ions add to the mean permittivity, 2.06 comes from the vibration at 299 cm⁻¹ (kinetic energy 58% O and 36% Zr) and 0.99 from that at 312 cm⁻¹ (65% O and 32% Zr). The lowest vibration that adds 0.1 or more is at 86 cm⁻¹ (51% O and 42% Na), and adds 0.25. The polar vibrations' mean frequency, weighted by what each adds and taken over inverse squares, is 207 cm⁻¹.", "The lowest optical vibration's kinetic energy is 81% O and 16% Zr, and the highest one's 66% O and 33% P.", "The structure's symmetry forbids piezoelectricity."]}, "run_times": {"this_property": ["r²SCAN DFPT Γ-point phonons, permittivity and Born charges with their ground state (36 atoms, 25 k-points, further k-points of its own for the field's response): 77 s on 16 vCPUs (AMD EPYC)."]}}